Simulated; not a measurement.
{"series": "Core levels of the products of the adsorption of compounds of Mo on dried amorphous SiO₂, with strained, exposed Si and 1.4 free OH per nm²", "what_changes": "the ligands", "about": "These values are gathered from the members' own records, and the series may have further members that aren't given here. A pair of members is compared in the methods that have both. The methods disagree on it if two put it in opposite orders, each by more than any stated margin, and it's otherwise too close to tell if one is within that margin. Signs are counted likewise. A percentage is null where the mean size is within the margin. Agreement between methods doesn't show that they're right.", "quantities": [{"quantity": "Mo 3d5/2 binding energy from the clean face's vacuum level, in eV", "methods_and_checks": ["Plane-wave PAW DFT in VASP 6.6.1, as the difference of total energies with and without a core hole, corrected on a surface for the hole's periodic images. Each functional takes the same structure, which r²SCAN+rVV10 in our DFT code relaxed, mostly from a learned potential's proposal. Each element's binding energies are tied to one measured line, so the functionals' agreement on their size shows little, and it's their changes between members that test them. The runs have a frozen core, and on our test molecules r²SCAN's 2p shifts of Al, Si, P and S were on average 6 to 7% larger than all-electron PySCF's, by up to 0.6 eV, and some metals' were off by as large a share or more. A small shift whose initial- and final-state parts nearly cancel can be off by a larger one. A member with unlike atoms of an element gives the sort that its note names. Unless the quantity names an element, that atom can be of another element from one member to the next, as the one that binds comes first. Outside metals each face has its own zero, its vacuum level, so a change of binding energy between faces includes that of their potentials, and spectra wouldn't show it as it stands. Members can differ in their site and coverage, and their own records have the known errors."], "members": [{"member": "MoOCl4", "note": "3d5/2 of Mo in Cl4MoO, bonded to O and 4 Cl, and to O of the surface; its own record has a doubt; its sort is unchecked against measurements. Its energy was slow to settle, probably as electrons drifted into a level that the hole pulls down, so every functional's value may include some or all of that transfer.", "HSE06": 240.4, "PBEsol": 238.78}, {"member": "Mo(NMe2)4", "note": "3d5/2 of Mo in C6H18MoN3, bonded to 3 N, and to 3 O of the surface; its sort is unchecked against measurements", "r²SCAN": 234.18, "HSE06": 234.67, "PBEsol": 233.98}]}, {"quantity": "shift of the named atom's line from the free molecule's, in eV", "methods_and_checks": ["Plane-wave PAW DFT in VASP 6.6.1, as the difference of total energies with and without a core hole, corrected on a surface for the hole's periodic images. Each functional takes the same structure, which r²SCAN+rVV10 in our DFT code relaxed, mostly from a learned potential's proposal. Each element's binding energies are tied to one measured line, so the functionals' agreement on their size shows little, and it's their changes between members that test them. The runs have a frozen core, and on our test molecules r²SCAN's 2p shifts of Al, Si, P and S were on average 6 to 7% larger than all-electron PySCF's, by up to 0.6 eV, and some metals' were off by as large a share or more. A small shift whose initial- and final-state parts nearly cancel can be off by a larger one. A member with unlike atoms of an element gives the sort that its note names. Unless the quantity names an element, that atom can be of another element from one member to the next, as the one that binds comes first. Outside metals each face has its own zero, its vacuum level, so a change of binding energy between faces includes that of their potentials, and spectra wouldn't show it as it stands. Members can differ in their site and coverage, and their own records have the known errors."], "members": [{"member": "MoOCl4", "note": "3d5/2 of Mo in Cl4MoO, bonded to O and 4 Cl, and to O of the surface; counted from free MoOCl4's Mo bonded to O and 4 Cl; its own record has a doubt; its sort is unchecked against measurements. Its energy was slow to settle, probably as electrons drifted into a level that the hole pulls down, so every functional's value may include some or all of that transfer.", "HSE06": -0.39, "PBEsol": -0.75}, {"member": "Mo(NMe2)4", "note": "3d5/2 of Mo in C6H18MoN3, bonded to 3 N, and to 3 O of the surface; counted from free Mo(NMe2)4's Mo bonded to 4 N; its sort is unchecked against measurements", "r²SCAN": 0.68, "HSE06": 0.65, "PBEsol": 0.71}]}, {"quantity": "shift from the substrate's own line, of a surface atom that the species has changed, in eV", "methods_and_checks": ["Plane-wave PAW DFT in VASP 6.6.1, as the difference of total energies with and without a core hole, corrected on a surface for the hole's periodic images. Each functional takes the same structure, which r²SCAN+rVV10 in our DFT code relaxed, mostly from a learned potential's proposal. Each element's binding energies are tied to one measured line, so the functionals' agreement on their size shows little, and it's their changes between members that test them. The runs have a frozen core, and on our test molecules r²SCAN's 2p shifts of Al, Si, P and S were on average 6 to 7% larger than all-electron PySCF's, by up to 0.6 eV, and some metals' were off by as large a share or more. A small shift whose initial- and final-state parts nearly cancel can be off by a larger one. A member with unlike atoms of an element gives the sort that its note names. Unless the quantity names an element, that atom can be of another element from one member to the next, as the one that binds comes first. Outside metals each face has its own zero, its vacuum level, so a change of binding energy between faces includes that of their potentials, and spectra wouldn't show it as it stands. Members can differ in their site and coverage, and their own records have the known errors."], "members": [{"member": "MoOCl4", "note": "2p3/2 of surface Si bonded to 3 O, and to O of the species; its sort is unchecked against measurements", "r²SCAN": 0.28, "HSE06": 0.32, "PBEsol": 0.26}, {"member": "Mo(NMe2)4", "note": "2p3/2 of surface Si bonded to 3 O, and to N of the species; its own record has a doubt; its sort is unchecked against measurements. Its energy was slow to settle, probably as electrons drifted into a level that the hole pulls down, so every functional's value may include some or all of that transfer.", "HSE06": -0.57, "PBEsol": -0.66}]}]}